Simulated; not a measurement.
{"film": "Ir", "face": "Ir(111)", "precursor": "IrF6", "co_reactants": ["HCOOH"], "about": "A calculated cycle of thermal atomic layer deposition (ALD), in growth on one face of the film itself, so it says nothing of nucleation on another material. Its values are calculated, and use a measurement only where they say so. The precursor and the process may never have been tried, and volatility wasn't calculated. * marks an adsorbed species, (g) a gas and (s) a solid. Formulas show which atoms are joined, and no multiple bonds.", "caveat": "In rev-vdW-DF2's tests of this slab with Cl, CO and an adatom, a finer k-mesh than the energies' moved an energy of adsorption by up to 0.02 eV (1.0%), a wider cell (where the site was the same) by 0.05 eV (2.3%), and more held layers by 0.06 eV (2.9%), where the percentages are of those energies' mean size.", "series": ["Thermal ALD on Ir(111) with HCOOH, in which the metal's precursor changes", "Thermal ALD on Ir(111) from IrF6, in which the co-reactant changes", "Thermal ALD from IrF6 and HCOOH, in which the film or its face changes"], "conditions": "IrF6 at 10 Pa for 2 s, then HCOOH at 100 Pa for 10 s, each followed by 5 s in vacuum.", "method": {"slab": "The slab was cut from the crystal at rev-vdW-DF2's lattice (a = 3.859 Å), and is 11.1 Å thick, with its lowest 67% of atoms held.", "dft": "Plane-wave PAW DFT in our DFT code. Each adsorbed fragment and each step was calculated alone on a slab about 11 to 14 Å wide. Learned potentials proposed poses and paths, and rev-vdW-DF2 gave the structures and the adsorbates' harmonic vibrations. r²SCAN+rVV10, optB88-vdW and RPBE are single points on those. optB88-vdW is close kin to rev-vdW-DF2, so their agreement shows little. RPBE has no dispersion, and can leave a molecule unbound on those structures, which acts as a false barrier to its landing, so its kinetics means little for bulky precursors.", "network": "The steps were listed by rule: the loss of each ligand, the scissions of small fragments, chosen transfers of H and of ligands, and the ways to volatile products. A step outside that list may be faster. A metal complex or silane that any of our cycles doses is taken only in the pose in which it lands, even where a step makes it on the face. Some have a form that is lower by 0.2 to about 2 eV, so such a step can be far too slow. No step here joins C* to C2*, which can matter. ", "rates": "Harmonic transition-state theory, on the adsorbates' own modes less a saddle's lowest, with those under 50 cm⁻¹ raised to that, and ideal gases with their full entropy. There's no tunnelling, and equivalent paths count once. Diffusion and a molecule's landing in its adsorbed state are assumed to have no barrier. An atom joins or leaves a solid, with no barrier, as a bare adatom. On a flat face a lone one usually lies well above the solid, so the last ligand may leave more easily at a real step or island. A metal atom can also do so with one of the face's O, as at a kink, and in a further run with one halogen. Either can give etching, which may or may not be real. Where DFT's layers of a compound film's own elements, or of Al or Zn, gather into islands, atoms also pass straight between those and the solids, which can speed etching as well as growth, though a step's values are a lone adatom's. Other atoms first have to leave theirs.", "simulation": "Our own mean-field rate equations, with 15 sites a nm² and nothing fitted to measurements, ran from the clean face for up to 100 cycles. Residues can go on building up for thousands, so even a growth that isn't marked as still changing may later fall, or stop. By-products never return, one with a metal, Si or B but no C or H leaves no faster than its vapour pressure in that functional allows (where it isn't also a reactant, and the calculated solids and 100 Pa of O2 can make it up; RPBE's is often many powers of ten above the others', and can give false etching), and the face keeps its structure. In a cycle, residues stay on top and block the face, and a solid that their chemical potentials favour is only noted. The precursor was also run by itself, on the steps that all its cycles on this face share, and once more with its metal's carbides, nitrides, oxides and phosphides free to grow and one atomic layer of the film within reach. Any carbon of its own can also become graphite, with no barrier, in a third such run, and in no other. In those three its own O, and its N except on a nitride, are crowded as its other fragments are. No other solid has a surface of its own, so the model can miss the growth of an oxide that ends a real window. The cycles ended sooner only where they repeated exactly, or were very slow to integrate. Any others are marked as still changing if their deposit varied by over 5% plus 0.005 atoms a nm² in the last 30, unless they swing. A swing's mean can depend on the time steps. Bare foreign adatoms that are under 1e-20 a site name no solid, unless the face also holds islands of them, or bare carbon chains.", "crowding": "A fragment's binding weakens as in DFT's layers of it, or of one with the same two or more atoms other than H, and steeply beyond the densest, which a small cell can make too sharp for a large ligand. Any other, and NH3, is raised by the layer's spreading pressure times its van der Waals footprint, and if it's volatile by at most its binding. Any attraction in DFT's layers is left out, unless single atoms gather into islands. A gas with a calculated vapour pressure counts as volatile above 1e-4 Pa, a sharp switch that can itself start or stop the growth. Only this cycle's own layers lend their curves, so another cycle on this face may crowd the same fragment differently. A molecule that may lie on top of the layer takes almost no room, so one that evaporates slowly can pile up past a layer. A metal complex's saddle is raised as its reactants are, and any other by the mean of its two sides. There are no hydrogen bonds between unlike species, so NH3 and H2O are hindered too much. In 5678 of our rev-vdW-DF2 calculations of a fragment or a saddle in a layer of another, made after this rule was chosen, the mean rise was 0.52 eV, and 0.80 eV by this rule, whose mean error was 0.50 eV (77% of the rises' mean size). 40% of those layers were of O, CO, Cl or F, and 75% on pure metals. A full layer can jam, since a step's products need their whole size in it, which can give a false lack of growth. Growth can be very sensitive to those sizes: making one residue 7% smaller cut one cycle's a hundredfold, and giving fragments that differ only in H their own sizes, in place of one, moved some onsets by over 200 K, in several functionals alike. The model also assumes that H crowds only H, that bare metal atoms crowd only each other, that a co-reactant's own O, N, halogen, Si, B, Al or Zn species crowd only each other (but for O beside a halide or oxide precursor), and that all the rest crowd each other. In DFT's layers those groups do crowd each other. The assumption stands in for a real layer's defects and for reactions on top of it, so the groups' amounts can add up to more than a real face holds. One further run has a single group."}, "checks_against_measurements": ["This model missed our pass mark against published processes (70% of each outcome right, and temperatures within 50 K, better than guessing their median and 75% in order). So did an earlier version, whose cases guided its changes. It ran at its own doses, on flat faces, and is fitted to no case, but wasn't built blind to any. Growth counted, self-limited or not, at any temperature that the paper tried, unless one foreign solid stayed favoured. The figures are rev-vdW-DF2's. Its new cases are too few for a pass. Of 6 processes that grew the metal, it grew it in 3, but all of those are just old cases with one more dose. In 6 that grew an oxide or a nitride, it grew no metal, but nothing else either. For 7 precursors, its temperatures of decomposition were a mean 219 K from the published ones (42% of the absolute temperature; +162 K with its sign), or 120 K (23%; +40 K) if their carbon can become graphite, against 85 K for guessing their median. Many of the published ones are only upper bounds, and one is disputed. On the old cases, which are no test of the changes, it grew the metal in 19 of the 24 that did (RPBE in 4, and rev-vdW-DF2 in 2 if every adsorbate crowds every other), and wrongly in 3 of the 11 that didn't. It was off by 78 K (16%; +58 K) in 18 lowest reported temperatures of growth, against 47 K for guessing, and by 267 K (50%; +255 K) in 8 of decomposition, or 126 K (24%; +37 K) with graphite, against 86 K. Temperatures outside 50 to 650 °C count as those ends, and without graphite 9 of the 15 precursors didn't decompose below 650 °C. Most of the processes that grew the metal burn the ligands of Ru, Rh or Ir, and none confirms the model's growth from a chloride, or of a silicide or an aluminide.", "Against the tabulated enthalpies of 26 whole reactions of 12 precursors (halides, carbonyls and RuO₄), for each molecule of precursor, the mean absolute error was 1.57 eV (47% of the mean size) in rev-vdW-DF2, 1.59 (47%) in r²SCAN+rVV10, 1.94 (57%) in optB88-vdW and 1.76 (52%) in RPBE. Every one was too far uphill in every method, so the methods' spread doesn't show this error. VASP repeated three of them in all but RPBE, and was a further 0.05 to 0.36 eV uphill (2% to 13% of the error). In rev-vdW-DF2, 93 differences between them of over 0.3 eV (5.1 on average) were 15% off, and 95% had the right sign. So rev-vdW-DF2 missed our pass mark (0.5 eV and 15%). For 3 that burn two precursors' ligands, the mean absolute error was 5.53 eV (8.9% of the mean size) in rev-vdW-DF2, 4.46 (7.1%) in r²SCAN+rVV10, 5.67 (9.1%) in optB88-vdW and 4.88 (7.8%) in RPBE. So rev-vdW-DF2 missed our pass mark (the same).", "Against 15 barriers of small molecules on Ru, Rh, Ir and NiAl, derived from measurements (three are those of functionals that match molecular beams, one of them RPBE), the mean absolute error was 0.41 eV (46% of the mean size) in rev-vdW-DF2, 0.50 (55%) in r²SCAN+rVV10, 0.35 (39%) in optB88-vdW and 0.16 (18%) in RPBE. On average rev-vdW-DF2 put the 7 from the gas 0.56 eV (77%) too low, the 5 splittings on the surface 0.29 eV (31%) too low and the 3 recombinations 0.28 eV (22%) too high. In rev-vdW-DF2, 29 differences between them of over 0.2 eV (0.87 on average) were 58% off, and 86% had the right sign. So rev-vdW-DF2 missed our pass mark (0.2 eV and 25%, with differences under 50% off and 85% right in sign). RPBE met it. Trends between faces are barely tested. No measured case had a halogen, a precursor or a large ligand, or was on Mo or a silicide.", "Against 9 binding energies of H, O and small molecules on Ru, Rh and Ir, derived from measurements, the mean absolute error was 0.33 eV (29% of the mean size) in rev-vdW-DF2, 0.49 (43%) in r²SCAN+rVV10, 0.33 (29%) in optB88-vdW and 0.29 (25%) in RPBE. In rev-vdW-DF2, all of them were too strong. RPBE's error is mostly that of NH₃ and two alkanes, which it binds too weakly or not at all. In rev-vdW-DF2, 7 differences between them of over 0.2 eV (0.61 on average) were 25% off, and 100% had the right sign. So rev-vdW-DF2 missed our pass mark (0.2 eV and 25%, with differences under 50% off and 85% right in sign). Trends between faces are barely tested. No measured case had a halogen, a precursor or a large ligand, or was on Mo or a compound."], "this_network": {"fragments": 45, "steps": {"with a saddle": 73, "with an estimated top": 2, "dropped, since a fragment of theirs falls apart by itself": 1}, "layers": 12}, "how_steps_are_given": "Each functional's list is the reaction energy and the barrier (electronic, in eV), and log10 of the rate constant per second at 200, 300 and 400 °C. All are for the bare face, and count from reactants that lie apart, so crowding changes them. A rate is the constant times each reactant's coverage, and a landing's is for one site at its dose's pressure. The bonds and the prefactor are rev-vdW-DF2's, and the prefactor goes with the electronic barrier at 300 °C. The lists of fastest steps rank only scissions, chosen transfers and desorption, and not additions or most other reverse steps, which may be faster.", "cycle": {"simulation": "rev-vdW-DF2's at 500 °C", "outcome": "self-limited growth", "its last cycle's balance for each Ir atom, to two figures, without traces but with side reactions, which an endless supply of gas can make huge": "32 IrF6(g) + 5e+06 HCOOH(g) → Ir(s) + 0.048 IrF5(g) + 31 IrF4(g) + 4.9e+06 CO2(g) + 43000 CO(g) + 4.9e+06 H2(g) + 43000 H2O(g) + 68 HF(g)", "route": "One closed route along that cycle's net flows, for one unit of Ir. Others run beside it, so its net reaction needn't be the balance.", "net": {"reaction": "IrF6(g) + 3 HCOOH(g) → Ir(s) + 3 CO2(g) + 6 HF(g)", "electronic energy, and free energy at 200, 300 and 400 °C with each gas at 1 bar, in eV": {"rev-vdW-DF2": [-5.94, -9.29, -9.94, -10.6], "r²SCAN+rVV10": [-5.69, -9.04, -9.69, -10.35], "optB88-vdW": [-5.69, -9.04, -9.69, -10.35], "RPBE": [-6.31, -9.66, -10.31, -10.97]}, "agreement": "The functionals agree on the sign at 300 °C, where they differ by up to 0.62 eV, or 6% of its mean size.", "by_other_methods": {"about": "Enthalpy at 298 K, partly from measurement. The gases and the solid's free atoms are in each method, in Gaussians, with rev-vdW-DF2's vibrations. The atoms condense by their elements' measured enthalpies of sublimation (CRC Handbook, 2000), and a compound forms from its elements in rev-vdW-DF2. It has no spin–orbit coupling, whose lowering of a heavy atom would put deposition further downhill. No rate or simulation uses it. Against the tabulated enthalpies of 12 reductions of gaseous halides and oxides by H₂, the mean absolute error was 0.46 eV (20% of the mean size) in ωB97M-V, 0.55 (23%) in ωB97M(2) and 0.35 (15%) in CCSD(T). So ωB97M-V missed our pass mark (0.5 eV and 15%). On the 26 reactions by which the slabs' methods were checked, the mean absolute error was 0.72 eV (21% of the mean size) in ωB97M-V, 0.85 (25%) in ωB97M(2) and 0.32 (9.4%) in CCSD(T). On the 3 that burn ligands, the mean absolute error was 1.68 eV (2.7% of the mean size) in ωB97M-V, 1.68 (2.7%) in ωB97M(2) and 0.32 (2.1%) in CCSD(T) (on the 1 that gave a value). No scored case had Rh or Ir.", "enthalpy_at_25_°C_eV": {"CCSD(T)": -8.3, "ωB97M-V": -7.71, "ωB97M(2)": -7.5}}}, "doses": [{"dose": "IrF6", "sum": "IrF6(g) → Ir(s) + 6 F*", "steps": [{"step": "IrF6(g) → IrF6*", "rev-vdW-DF2": [-2.34, 0.0, 3.7, 3.6, 3.6], "r²SCAN+rVV10": [-2.91, 0.0, 3.7, 3.6, 3.6], "optB88-vdW": [-2.52, 0.0, 3.7, 3.6, 3.6], "RPBE": [-1.21, 0.0, 3.7, 3.6, 3.6]}, {"step": "IrF6* → IrF5* + F*", "rev-vdW-DF2": [-0.72, 0.17, 10.6, 10.9, 11.2], "r²SCAN+rVV10": [-0.82, 0.16, 10.8, 11.1, 11.3], "optB88-vdW": [-0.66, 0.18, 10.5, 10.8, 11.1], "RPBE": [-0.29, 0.47, 7.4, 8.3, 8.9], "bonds_at_the_saddle": "Ir–F 2.58 Å", "log10_prefactor": 12.4}, {"step": "IrF5* → IrF4* + F*", "note": "In DFT further bonds parted beyond its top.", "rev-vdW-DF2": [-0.33, 0.43, 8.4, 9.2, 9.8], "r²SCAN+rVV10": [-0.21, 0.5, 7.7, 8.6, 9.3], "optB88-vdW": [-0.36, 0.43, 8.4, 9.2, 9.8], "RPBE": [-0.42, 0.43, 8.4, 9.2, 9.8], "bonds_at_the_saddle": "Ir–F 2.54 Å", "log10_prefactor": 13.0}, {"step": "IrF4* → IrF3* + F*", "rev-vdW-DF2": [-0.56, 0.3, 9.2, 9.8, 10.1], "r²SCAN+rVV10": [-0.58, 0.27, 9.5, 10.0, 10.4], "optB88-vdW": [-0.51, 0.33, 8.9, 9.5, 9.9], "RPBE": [-0.63, 0.32, 8.9, 9.5, 9.9], "bonds_at_the_saddle": "Ir–F 2.14 Å", "log10_prefactor": 12.4}, {"step": "IrF3* → IrF2* + F*", "rev-vdW-DF2": [0.24, 0.56, 7.6, 8.6, 9.3], "r²SCAN+rVV10": [0.44, 0.71, 5.9, 7.2, 8.2], "optB88-vdW": [0.26, 0.57, 7.5, 8.5, 9.3], "RPBE": [0.02, 0.43, 9.0, 9.8, 10.3], "bonds_at_the_saddle": "Ir–F 2.69 Å", "log10_prefactor": 13.5}, {"step": "IrF2* → IrF* + F*", "rev-vdW-DF2": [-0.33, 0.14, 10.7, 10.9, 11.1], "r²SCAN+rVV10": [-0.38, 0.14, 10.7, 11.0, 11.2], "optB88-vdW": [-0.32, 0.13, 10.8, 11.0, 11.2], "RPBE": [-0.25, 0.22, 9.9, 10.3, 10.6], "bonds_at_the_saddle": "Ir–F 2.04 Å", "log10_prefactor": 12.2}, {"step": "IrF* → Ir* + F*", "rev-vdW-DF2": [1.38, 1.38, -1.9, 0.6, 2.4], "r²SCAN+rVV10": [1.44, 1.44, -2.5, 0.1, 2.0], "optB88-vdW": [1.34, 1.34, -1.3, 1.3, 2.9], "RPBE": [1.51, 1.51, -3.3, -0.6, 1.4], "bonds_at_the_saddle": "Ir–F 2.14 Å", "log10_prefactor": 12.8}, {"step": "Ir* → Ir(s)", "reaction_energy_eV": {"rev-vdW-DF2": -1.83, "r²SCAN+rVV10": -1.93, "optB88-vdW": -1.73, "RPBE": -1.72}}]}, {"dose": "HCOOH", "sum": "3 HCOOH(g) + 6 F* → 3 CO2(g) + 6 HF(g)", "steps": [{"step": "HCOOH(g) → HCOOH*", "times": "3", "rev-vdW-DF2": [-0.74, 0.0, 5.1, 5.0, 5.0], "r²SCAN+rVV10": [-0.96, 0.0, 5.1, 5.0, 5.0], "optB88-vdW": [-0.75, 0.0, 5.1, 5.0, 5.0], "RPBE": [-0.06, 0.0, 1.6, 1.7, 1.7]}, {"step": "HCOOH* + F* → HCOO* + HF*", "times": "3", "rev-vdW-DF2": [-0.54, 0.0, 13.0, 13.1, 13.1], "r²SCAN+rVV10": [-0.54, 0.0, 13.0, 13.1, 13.1], "optB88-vdW": [-0.52, 0.0, 13.0, 13.1, 13.1], "RPBE": [-0.58, 0.0, 13.0, 12.9, 12.7], "bonds_at_the_saddle": "O–H 1.32 Å, H–F 1.06 Å", "log10_prefactor": 13.1}, {"step": "HCOO* → CO2* + H*", "times": "3", "rev-vdW-DF2": [0.2, 1.14, 2.6, 4.5, 5.8], "r²SCAN+rVV10": [0.31, 1.06, 3.4, 5.1, 6.3], "optB88-vdW": [0.19, 1.25, 1.4, 3.5, 4.9], "RPBE": [-0.28, 1.23, 1.6, 3.6, 5.1], "bonds_at_the_saddle": "C–H 1.39 Å", "log10_prefactor": 14.4}, {"step": "CO2* → CO2(g)", "times": "3", "rev-vdW-DF2": [0.17, 0.17, 12.3, 12.5, 12.6], "r²SCAN+rVV10": [0.26, 0.26, 11.4, 11.7, 11.9], "optB88-vdW": [0.22, 0.22, 11.8, 12.0, 12.2], "RPBE": [-0.1, 0.0, 13.0, 13.1, 13.1], "log10_prefactor": 14.0}, {"step": "F* + H* → HF*", "times": "3", "rev-vdW-DF2": [0.08, 0.58, 7.2, 8.2, 8.9], "r²SCAN+rVV10": [0.24, 0.68, 6.2, 7.3, 8.1], "optB88-vdW": [0.11, 0.63, 6.7, 7.8, 8.5], "RPBE": [-0.15, 0.62, 6.9, 7.9, 8.6], "bonds_at_the_saddle": "F–H 1.31 Å", "log10_prefactor": 13.3}, {"step": "HF* → HF(g)", "times": "6", "rev-vdW-DF2": [0.17, 0.17, 11.9, 12.1, 12.2], "r²SCAN+rVV10": [0.22, 0.22, 11.3, 11.6, 11.7], "optB88-vdW": [0.19, 0.19, 11.7, 11.9, 12.0], "RPBE": [0.03, 0.03, 13.0, 13.1, 13.1], "log10_prefactor": 13.5}]}]}, "competing_reactions": {"fastest_steps_of_each_reactant_and_ligand": {"IrF6*": [{"step": "IrF6* → IrF5* + F*", "values": "as above"}, {"step": "IrF6* + H* → IrF5* + HF*", "note": "Its top is the highest of several saddles.", "rev-vdW-DF2": [-0.64, 0.9, 3.7, 5.2, 6.3], "r²SCAN+rVV10": [-0.58, 1.02, 2.3, 4.1, 5.4], "optB88-vdW": [-0.56, 0.95, 3.1, 4.7, 5.9], "RPBE": [-0.44, 1.21, 0.3, 2.5, 4.0], "bonds_at_the_saddle": "Ir–F 2.13 Å, F–H 1.30 Å", "log10_prefactor": 13.1}, {"step": "IrF6* → IrF6(g)", "rev-vdW-DF2": [2.34, 2.34, -8.3, -4.1, -1.2], "r²SCAN+rVV10": [2.91, 2.91, -14.4, -9.1, -5.5], "optB88-vdW": [2.52, 2.52, -10.2, -5.7, -2.6], "RPBE": [1.21, 1.21, 3.7, 5.8, 7.3], "log10_prefactor": 16.5}], "HCOOH*": [{"step": "HCOOH* + F* → HCOO* + HF*", "values": "as above"}, {"step": "HCOOH* → HCOO* + H*", "rev-vdW-DF2": [-0.62, 0.39, 10.0, 10.5, 10.9], "r²SCAN+rVV10": [-0.78, 0.41, 9.8, 10.3, 10.7], "optB88-vdW": [-0.63, 0.37, 10.2, 10.7, 11.0], "RPBE": [-0.43, 0.43, 9.6, 10.2, 10.6], "bonds_at_the_saddle": "O–H 1.61 Å", "log10_prefactor": 14.0}, {"step": "HCOOH* → HCOOH(g)", "rev-vdW-DF2": [0.74, 0.74, 9.2, 10.4, 11.3], "r²SCAN+rVV10": [0.96, 0.96, 6.8, 8.5, 9.6], "optB88-vdW": [0.75, 0.75, 9.0, 10.3, 11.2], "RPBE": [0.06, 0.06, 13.0, 13.1, 13.1], "log10_prefactor": 16.9}]}, "the_precursor_alone": {"about": "One dose and purge of the precursor on the clean face at 400 °C, in rev-vdW-DF2's simulation.", "gases_given_off_less_taken_up_per_nm2": {"IrF6(g)": -7.8, "IrF4(g)": 7.7, "IrF5(g)": 0.0058}, "left_on_each_nm2": {"F*": 16}, "one_of_its_routes": "IrF6(g) → IrF4(g) + 2 F*", "steps": [{"step": "IrF6(g) → IrF6*", "values": "as above"}, {"step": "IrF6* → IrF5* + F*", "values": "as above"}, {"step": "IrF5* → IrF4* + F*", "values": "as above"}, {"step": "IrF4* → IrF4(g)", "rev-vdW-DF2": [2.69, 2.69, -10.9, -6.0, -2.7], "r²SCAN+rVV10": [2.98, 2.98, -13.9, -8.6, -4.8], "optB88-vdW": [2.75, 2.75, -11.5, -6.6, -3.1], "RPBE": [1.31, 1.31, 3.8, 6.1, 7.7], "log10_prefactor": 17.6}]}, "by_thermodynamics": {"about": "Each reactant's most favourable overall reaction by itself or with the film, whatever its rate, among the calculated solids and this network's gases, by rev-vdW-DF2's free energy at 300 °C.", "IrF6": "none", "HCOOH": {"reaction": "HCOOH(g) → 3/4 CO2(g) + 1/4 CH4(g) + 1/2 H2O(g)", "electronic energy, and free energy at 200, 300 and 400 °C with each gas at 1 bar, in eV": {"rev-vdW-DF2": [-0.48, -0.78, -0.84, -0.9], "r²SCAN+rVV10": [-0.51, -0.81, -0.87, -0.93], "optB88-vdW": [-0.5, -0.8, -0.86, -0.92], "RPBE": [-0.62, -0.92, -0.98, -1.04]}, "agreement": "The functionals agree on the sign at 300 °C, where they differ by up to 0.14 eV, or 16% of its mean size."}}, "decomposition_in_the_gas": {"method": "Single points in Gaussian bases in our DFT code, on PBE0-D3(BJ) structures, for the single steps that a search with the learned potential OrbMol-v2 found likeliest. Saddles have transition-state theory's rates, and bonds that break without one a ceiling, from rejoining at every collision. The rates are for 10 Pa of the vapour in 100 Pa of N2, and are forward ones alone, so less is lost where the products rejoin. Surfaces, chains and routes of several steps aren't counted, and can be far faster. Against 5 measured rates of silanes' and aluminium alkyls' eliminations at high pressure, the rates were off by a mean factor of 18.1 in ωB97M-V, 19.8 in PBE0-D3(BJ) and 86.0 in r²SCAN-D4. As free-energy barriers, in ωB97M-V, 8 differences between them of over 0.2 eV (0.68 on average) were 29% off, and 100% had the right sign. So ωB97M-V missed our pass mark (tenfold, with differences under 50% off and 85% right in sign). No transition metal's rate was checked, nor the slowing at low pressure. These rates aren't in the simulation.", "IrF6": {"fastest_at_400_°C": "IrF6 → IrF5 + F", "log10 of a ceiling on the calculated channels' forward rate per second at 200, 300 and 400 °C": {"ωB97M-V": [-12.5, -7.4, -4.0], "PBE0-D3(BJ)": [-14.9, -9.2, -5.4], "r²SCAN-D4": [-21.1, -14.2, -9.4], "ωB97M(2)": [-13.8, -8.3, -4.7], "CCSD(T)": [-13.4, -8.0, -4.5]}}, "HCOOH": {"fastest_at_400_°C": "HCOOH → H2O + CO", "log10 of the calculated channels' forward rate per second at 200, 300 and 400 °C": {"ωB97M-V": [-18.4, -13.1, -9.4], "PBE0-D3(BJ)": [-18.0, -12.8, -9.1], "r²SCAN-D4": [-16.7, -11.7, -8.2], "ωB97M(2)": [-18.3, -13.0, -9.3], "CCSD(T)": [-18.4, -13.1, -9.3]}}}}, "simulated_growth": {"about": "Simulated every 25 °C. Growth is the metal's atoms a nm² in the last cycle, and counts from 0.15. It's unlimited, as in chemical vapour deposition, if it's over 30 or if a dose of the precursor by itself still deposits over a quarter as much after 200 to 1,900 s of it, on the shared steps, which lack any traps or routes that this cycle's add. That deposit may then still be changing, by tenfold or more. What one reactant deposits otherwise is named at about that share, and etching is a net loss of the metal. Such rates assume an endless supply of gas. Self-limited growth needn't be saturated, since the cycle may clear the residues that stop a reactant by itself. A window is where growth is self-limited, the metal's share of the deposit is within 9 at.% of the film's, the precursor doesn't go on depositing with its residues, and no foreign solid is named. One is named only if it's favoured at the end of every dose (in unlimited growth, of the precursor's), among the elements and the incomplete set of compounds, nearly all binary, that were calculated. The face also has to hold over one atom a nm² of each of its foreign elements, even if only in whole ligands, so a solid may be favoured within a window too. Of several, the one that gains most for each of its atoms is named, though another may be more stable. All four functionals put every checked deposition from a halide, a carbonyl or RuO4 too far uphill, by about half of its enthalpy's mean size, so a lack of growth, or etching, may be false even where they agree.", "doubt": "IrF4 leaves as fast as its vapour pressure in the model allows at 75 °C in r²SCAN+rVV10; 50 °C in optB88-vdW. That rate is an upper bound, and the pressure can be several powers of ten off, so any etching, onset or end of growth there is unsure. Up to 400 °C the film is etched as IrF4 in only some functionals (350 to 400 °C in RPBE), so that may be their error. Whether the film grows up to 400 °C in rev-vdW-DF2 is reversed if a metal atom can join or leave the film with one halogen, as at a kink.", "rev-vdW-DF2": {"outcomes": {"50 to 475 °C": "no growth of Ir", "500 to 650 °C": "self-limited growth"}, "°C": [100, 150, 200, 250, 300, 350, 400], "Ir in a cycle": [0, 0, 0, 0, 0, 0, 0.0092], "Ir from the precursor alone": [0, 0, 0, 0, 0, 0, 0], "at_400_°C_where_the_cycles_give_no_growth": {"left_on_each_nm2": {}, "most_limiting_step": "IrF* → Ir* + F*, in the dose and purge of IrF6. Its barrier on the bare face is 1.38 eV. Made ten times faster both ways, it raises the growth a few cycles later from 0.0092 to 0.07, the most of 30 tried that pile up no residue. Over the last 20 of 200 more cycles the mean growth is 0.07 with that haste, and 0.0092 without. It makes a bare adatom, which real growth may not need."}}, "r²SCAN+rVV10": {"outcomes": {"50 to 75 °C": "no growth of Ir", "100 °C": "no growth of Ir, with solid C favoured", "125 to 525 °C": "no growth of Ir", "550 to 650 °C": "self-limited growth"}, "°C": [100, 150, 200, 250, 300, 350, 400], "Ir in a cycle": [0, 0, 0, 0, 0, 0, 0], "Ir from the precursor alone": [0, 0, 0, 0, 0, 0, 0], "at_400_°C_where_the_cycles_give_no_growth": {"left_on_each_nm2": {"CO*": 3.3}, "most_limiting_step": "IrF* → Ir* + F*, in the dose and purge of IrF6. Its barrier on the bare face is 1.44 eV. Made ten times faster both ways, it raises the growth a few cycles later from 0.00095 to 0.0088, the most of 31 tried that pile up no residue. Over the last 20 of 200 more cycles the mean growth is 0.0088 with that haste, and 0.00095 without. It makes a bare adatom, which real growth may not need."}}, "optB88-vdW": {"outcomes": {"50 to 450 °C": "no growth of Ir", "475 to 625 °C": "self-limited growth", "650 °C": "no growth of Ir"}, "°C": [100, 150, 200, 250, 300, 350, 400], "Ir in a cycle": [0, 0, 0, 0, 0, 0, 0.029], "Ir from the precursor alone": [0, 0, 0, 0, 0, 0, 0], "at_400_°C_where_the_cycles_give_no_growth": {"left_on_each_nm2": {}, "most_limiting_step": "IrF* → Ir* + F*, in the dose and purge of IrF6. Its barrier on the bare face is 1.34 eV. Made ten times faster both ways, it raises the growth a few cycles later from 0.029 to 0.17, the most of 28 tried that pile up no residue. Over the last 20 of 200 more cycles the mean growth is 0.17 with that haste, and 0.029 without. It makes a bare adatom, which real growth may not need."}}, "RPBE": {"outcomes": {"50 to 325 °C": "no growth of Ir", "350 to 650 °C": "etching"}, "°C": [100, 150, 200, 250, 300, 350, 400], "Ir in a cycle": [0, 0, 0, 0, 0, -0.48, -4.3], "Ir from the precursor alone": [0, 0, 0, 0, 0, -0.47, -4.4], "at_325_°C_where_the_cycles_give_no_growth": {"left_on_each_nm2": {}}}, "rev-vdW-DF2, if every adsorbate crowds every other": {"50 to 475 °C": "no growth of Ir", "500 to 650 °C": "self-limited growth"}, "rev-vdW-DF2, if a metal atom can join or leave the film with one halogen, as at a kink": {"50 to 200 °C": "self-limited growth", "225 to 650 °C": "etching"}}, "one_simulated_cycle": {"about": "Cycle 3 of rev-vdW-DF2's simulation at 500 °C, on each nm². Only the largest amounts are given.", "doses": [{"dose": "IrF6", "gases_given_off_less_taken_up": {"IrF6(g)": -7.3, "IrF4(g)": 7.1, "IrF5(g)": 0.011, "F(g)": 0.0078}, "left_after_its_purge": {"F*": 16}}, {"dose": "HCOOH", "gases_given_off_less_taken_up": {"HCOOH(g)": -1100000, "CO2(g)": 1100000, "H2(g)": 1100000, "H2O(g)": 10000, "CO(g)": 10000, "HF(g)": 16}, "left_after_its_purge": {}}]}, "simulated_window_up_to_400_°C": {"rev-vdW-DF2": "none", "r²SCAN+rVV10": "none", "optB88-vdW": "none", "RPBE": "none", "agreement": "No functional has one.", "rev-vdW-DF2, if every adsorbate crowds every other": "none", "rev-vdW-DF2, if a metal atom can join or leave the film with one halogen, as at a kink": "50 to 200 °C"}}